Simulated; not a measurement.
{"formula": "CuIn2S4", "space_group": "Imma", "property": "refractive index and optical absorption", "method": {"name": "r²SCAN by independent particles, moved to HSE06's gap, without excitons, local fields, phonons or spin–orbit coupling", "program": "dft", "known_error": "We have no test on magnets, and in our tests on 54 other crystals with direct gaps over 1.2 eV, it missed the refractive index measured below the gap by 3% on average."}, "notes": ["Spin–orbit coupling, which is left out, may change the gap and this spectrum.", "The onsets share the error of HSE06's gap. In our tests on 44 magnetic insulators of 3d metals, HSE06 missed the measured gap, mostly an edge of absorption, by 0.7 eV on average, and was usually too wide.", "The remaining notes are on the crystal's structure and ground state.", "r²SCAN can choose the wrong magnetic order, or give one to a crystal that really has none."], "caution": "Some of these results are doubtful; see the notes after them.", "structure": {"cell": {"a": 7.135, "b": 7.363, "c": 11.407}, "sites": [["Cu", "4c", 0.25, 0.25, 0.25], ["In", "4a", 0, 0, 0], ["In", "4e", 0, 0.25, 0.6467], ["S", "8h", 0, 0.0397, 0.2356], ["S", "8i", 0.2498, 0.25, 0.0036]], "relaxed_in": "r²SCAN", "starting_structure": "a calculated one from the Alexandria database"}, "values": {"refractive_index_at_long_wavelengths": 2.97, "electronic_permittivity": 8.8, "refractive_index_at_589_nm": 2.73, "refractive_index_at_589_nm_by_polarisation": {"along a": 2.15, "along b": 3.41, "along c": 2.57}, "birefringence_at_long_wavelengths": 0.482, "birefringence_at_589_nm": 1.258, "abbe_number": null, "onset_of_direct_absorption_at_1_per_μm_eV": 1.54, "onset_above_band_gap_eV": 0.1, "onset_of_direct_absorption_at_10_per_μm_eV": 1.62, "direct_absorption_at_589_nm_per_μm": 28, "efficiency_of_an_ideal_solar_cell_0.5_μm_thick_by_direct_absorption_percent": 28.9}, "ground_state": {"method": "r²SCAN", "program": "dft", "energy_above_hull_meV_per_atom": 80, "magnetic_order": "antiferromagnetic"}, "notes_on_the_results": {"notes": ["Every transition is moved up by 1.10 eV, which makes the least direct gap 1.54 eV, as in HSE06. The band gap in HSE06 is 1.44 eV, and without phonons nothing is absorbed between the two.", "The transition across r²SCAN's least direct gap is weak: its Kane energy 2|p|²/m is 0.02 eV, as a mean over polarisations (0.03 along a, 0.01 along b and 0.01 along c). No transition at that point up to 3.0 eV higher has a mean Kane energy of 1 eV. But absorption is strong just above that gap, so the transition across the least direct gap doesn't describe the edge.", "Up to 9 eV, the mean ε₂, smoothed by 0.1 eV, has peaks of 9.8 at 1.9 eV and 9.3 at 6.8 eV.", "Light of 589 nm lies above the direct gap, so the index there is the real part of a complex one, which we haven't tested and which can change fast with the wavelength. The mean index doesn't rise from 656 nm to 486, where it is 3.38 and 2.57, so it has no Abbe number.", "Sunlight (AM1.5G) offers 31.1 mA/cm² above the band gap of 1.44 eV, of which a film 500 nm thick on a mirror, with no reflection at its front, absorbs 27.5 by direct transitions. With only the radiative loss of a perfect absorber with that gap, a film's efficiency would be 28.9%. That is as uncertain as the absorption near the edge.", "The shift exceeds the gap that it corrects, so the strength of the absorption near the edge is uncertain. Where that absorption is strong, the index is uncertain too, even at long wavelengths. In a magnet one shift for all transitions is crude, and those within an ion's own shell, which colour many such crystals, are missing. Its magnetic order, with its orbitals, has less symmetry than the given structure, and so adds to any difference between polarisations. Domains, or warmth, would average that part out.", "The order of its spins splits polarisations that the given structure makes alike, so the spread of the onsets is unsure, and the birefringence may owe something to that order.", "The remaining notes are on the crystal's structure and ground state.", "Another structure of this formula, one from the Materials Project in space group Fd-3m, lies 14 meV per atom below the crystal.", "In its magnetic order, a distortion shifts atoms by up to 0.06 Å, which is averaged out in the structure that is given.", "Without a U, the gap in r²SCAN of a compound with moments on an open d shell can be several times too narrow."]}, "run_times": {"this_property": ["HSE06 single point with band energies (28 atoms, 16 k-points, bands at 8 k-points, spin-polarised): 3.5 min on 32 vCPUs (Intel Xeon).", "r²SCAN single point with independent-particle optics (28 atoms, 192 k-points, 251 bands, k·p interpolation between the k-points, spin-polarised): 9.4 min on 16 vCPUs (Intel Xeon).", "r²SCAN single point with independent-particle optics (28 atoms, 192 k-points, 1 k-point for the optics, 34 empty bands, spin-polarised): 9.7 min on 16 vCPUs (Intel Xeon).", "Together these used 7.0 vCPU-hours."]}}